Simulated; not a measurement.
{"formula": "CsCl", "space_group": "Pm-3m", "property": "the elastic constants, and the bulk, shear and Young's moduli, in a hybrid", "method": {"name": "small strains in a hybrid, starting from the crystal as relaxed in PBE0", "program": "dft", "run_in": "PBE0", "as_run": ["The DFT code strained the relaxed crystal in PBE0. Its stresses are corrected for a coarse k-mesh by runs of r²SCAN."], "in_general": "The crystal is strained slightly along each independent direction, in the hybrid that relaxed it and its own magnetic order. Each cell's atoms are relaxed on a coarse k-mesh, and r²SCAN's change of stress on a fine one corrects for that, except in a magnetic or correlated insulator, or where a strain nearly closes r²SCAN's gap. The moduli are Hill's means at 0 K. The DFT code relaxes the crystal and each strained cell's atoms, and gives the stresses. Our own scripts combine them and fit the constants."}, "notes": ["The DFT code strained the relaxed crystal in PBE0. Its stresses are corrected for a coarse k-mesh by runs of r²SCAN."], "values": {"bulk_modulus_in_GPa": 16, "shear_modulus_in_GPa": 9, "Young's_modulus_in_GPa": 22}, "structure": {"cell": {"a": 4.169}, "sites": [["Cs", "1a", 0, 0, 0], ["Cl", "1b", 0.5, 0.5, 0.5]], "relaxed_in": "PBE0", "starting_structure": "a measured one from the Crystallography Open Database"}, "notes_on_the_results": {"notes": ["Elastic constants in GPa (atoms relaxed under strains of about 1%): C₁₁ = 34.6, C₁₂ = 6.3, C₄₄ = 6.1.", "A polycrystal, by Hill's mean: bulk modulus 15.7 GPa, shear modulus 8.6 GPa, Young's modulus 21.9 GPa, Poisson's ratio 0.27.", "Held at the hybrid's lattice and not its own, and with its atoms relaxed, r²SCAN gives a bulk modulus of 16.5 GPa and a shear modulus of 9.8 GPa."]}, "run_times": {"this_calculation": ["r²SCAN relaxation in a fixed cell for the elastic constants, 3 runs (2 atoms, 256 k-points, 1 step): 1 to 3 s each on 4 vCPUs (AMD EPYC), summing to 6 s.", "PBE0 relaxation in a fixed cell for the elastic constants, 2 runs (2 atoms, 54 k-points, 1 step): 5 to 6 s each on 16 vCPUs (AMD EPYC).", "r²SCAN single point for the elastic constants, 4 runs (2 atoms): from 1 s (54 k-points) to 2 s (256 k-points) on 4 vCPUs (AMD EPYC), summing to 6 s.", "Together these used 3.7 vCPU-minutes."]}}